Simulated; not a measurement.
{"material": "amorphous Ni₈₂La₁₂P₆", "nominal_atomic_percent": {"La": 12.0, "Ni": 82.0, "P": 6.0}, "how_its_cells_were_made": "The learned potential PET-MAD-S 1.6 cooled 6 melts of about 100 atoms (starting temperature 1700 to 2000 K) at 18 to 22 K/ps, with its pressure corrected to DFT's, to 45% of their starting temperature, and then to 300 K in a few ps. VASP, in r²SCAN at one k-point, with collinear spin from a ferromagnetic start, then relaxed each glass's atoms and volume at 0 K. So fast a quench leaves more disorder than a real glass has, and the composition may really crystallise or unmix.", "cell": "Number 3 of 6. One cell's values scatter about the glass's.", "atoms_in_the_cell": {"La": 12, "Ni": 82, "P": 6}, "structure": {"method": "A learned potential's quench, relaxed in r²SCAN by VASP.", "cubic_cell_side_angstrom": 11.003, "positions_angstrom": {"La": [[2.65, 2.64, 0.89], [6.82, 4.09, 3.28], [1.63, 10.65, 10.96], [4.34, 3.08, 6.85], [9.34, 6.02, 8.88], [4.51, 6.95, 3.24], [6.09, 0.96, 4.78], [4.19, 6.73, 8.58], [8.47, 6.93, 1.52], [7.02, 0.28, 10.21], [0.73, 0.14, 3.9], [8.64, 4.12, 6.14]], "Ni": [[9.93, 0.31, 10.35], [5.86, 9.17, 7.7], [9.5, 0.65, 1.76], [2.46, 7.76, 10.67], [7.36, 3.67, 10.01], [0.51, 1.67, 9.04], [6.47, 4.58, 8.03], [8.28, 2.68, 1.09], [0.19, 5.82, 6.38], [2.13, 4.37, 3.08], [4.87, 7.56, 6.03], [4.62, 2.12, 2.68], [3.63, 0.09, 3.33], [7.89, 9.7, 1.81], [5.46, 2.48, 9.16], [0.23, 2.62, 2.74], [2.69, 8.93, 4.7], [4.18, 4.1, 4.19], [2.64, 2.2, 4.2], [2.93, 9.13, 2.14], [9.43, 2.78, 9.26], [10.86, 2.52, 5.13], [6.94, 1.01, 2.16], [2.07, 7.48, 6.59], [8.87, 1.26, 5.81], [11.0, 4.6, 4.15], [4.48, 0.36, 0.72], [6.96, 6.93, 7.24], [1.89, 2.08, 6.6], [9.2, 0.7, 8.11], [0.1, 8.1, 5.04], [6.61, 6.12, 9.87], [4.98, 9.58, 4.82], [7.42, 2.27, 7.92], [10.87, 8.44, 9.92], [0.57, 4.43, 1.24], [7.27, 9.08, 5.85], [4.81, 4.38, 10.25], [4.24, 4.55, 1.7], [7.26, 0.02, 7.13], [2.55, 5.18, 10.39], [9.46, 4.44, 0.09], [8.53, 10.77, 3.94], [0.53, 4.04, 9.78], [0.04, 0.86, 6.76], [1.98, 4.71, 7.78], [6.51, 4.9, 0.84], [4.93, 0.34, 7.69], [10.98, 10.28, 8.43], [0.08, 6.34, 2.59], [3.62, 9.39, 6.99], [9.12, 7.29, 6.23], [5.72, 5.34, 5.85], [0.04, 3.42, 7.44], [5.4, 9.74, 2.22], [9.46, 4.3, 2.48], [5.83, 2.61, 0.7], [1.19, 6.6, 8.8], [10.36, 9.21, 2.84], [0.67, 8.28, 1.14], [8.81, 8.39, 4.2], [1.7, 6.34, 4.45], [1.94, 8.87, 8.6], [1.77, 4.1, 5.48], [4.58, 6.54, 0.42], [1.28, 9.84, 6.47], [10.9, 8.11, 7.47], [3.23, 0.29, 5.66], [8.57, 8.94, 10.38], [9.27, 6.1, 4.18], [0.32, 6.26, 10.95], [8.65, 9.05, 7.99], [6.3, 8.35, 0.18], [2.28, 6.28, 1.57], [3.42, 5.67, 5.91], [8.97, 2.13, 3.57], [2.42, 0.3, 8.12], [4.09, 9.79, 9.5], [2.69, 2.81, 9.14], [7.04, 6.94, 4.77], [9.7, 9.91, 6.06], [10.66, 2.32, 0.37]], "P": [[7.01, 8.11, 9.14], [1.33, 8.08, 3.19], [4.24, 8.83, 0.44], [6.84, 9.07, 3.67], [3.97, 1.02, 9.6], [9.93, 9.68, 0.81]]}}, "density": {"method": "The volume that VASP's r²SCAN gave after the learned potential's quench.", "known_error": "Against 31 measured amorphous metals it was 3% high on average, and its root-mean-square error in a change was 9%.", "g_per_cm3": 8.31}}